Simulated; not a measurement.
{"reaction": "WCp(CO)2(NO) → W(CO)2(NO) + Cp", "what": "Loss of Cp from dicarbonyl(cyclopentadienyl)(nitrosyl)tungsten as a radical, in the gas", "ligands": {"Cp": "cyclopentadienyl", "CO": "carbonyl", "NO": "nitrosyl"}, "about": "Each species is calculated as one uncharged molecule in vacuum, in its lowest form found, whatever its form in a real solid, liquid or vapour. Molecules are chosen to fill series, and some have never been made.", "series": ["Loss of Cp from MCp(CO)2(NO) as a radical, in the gas"], "method": {"program": "The DFT code, in Gaussian basis sets, with all electrons and scalar relativity (X2C).", "structures": "Shapes, conformers and spins were searched with the learned potential OrbMol-v2. The lowest few of each spin were then relaxed in PBE0-D3(BJ), which also gave the harmonic vibrations. That used x2c-TZVPPall on C and H, and the energies' basis on other atoms.", "energies": "Single points on those structures, each with a search for lower electronic states, in x2c-TZVPPall (quadruple zeta from K on) with added diffuse functions, and with no counterpoise correction. Open shells are unrestricted, and so is a singlet where that lowers it. Each species has the spin that is lowest in ωB97M-V, which is the main method. ωB97M(2) is a double hybrid. Its second-order term can fail badly for a partly filled d shell, above all in the first row.", "CCSD(T)": "On restricted Hartree–Fock orbitals, in x2c-TZVPPall, plus MP2's change on going to x2c-QZVPPall with added diffuse functions. Hf to Hg instead have cc-pwCVTZ-PP and cc-pwCVQZ-PP, with core potentials. The valence is correlated, with any shells just under it, and the rest is frozen. It isn't extrapolated to a complete basis.", "thermal_terms": "An ideal gas at 1 bar, of rigid rotors with PBE0-D3(BJ)'s unscaled harmonic vibrations. The entropy of modes under about 100 cm⁻¹ is damped by Grimme's formula. Only one conformer counts, so entropies and free energies of floppy molecules are rough. All the methods share these terms, and the spin–orbit shift.", "charges_and_bond_orders": "Intrinsic charges and spin populations come from the DFT code's own form of intrinsic atomic orbitals, and bond orders are Wiberg–Mayer indices in similar orbitals.", "spin_orbit_coupling": "Its shift is that of self-consistent two-component PBE0, in a triple-zeta basis with spin–orbit core potentials on heavy atoms. A light degenerate radical has its first-order lowering instead, and a free F, Cl or Br atom has its hydride's shift plus that lowering (an atom's from the DFT code's built-in PBE atom)."}, "check_against_measurements": "This reaction counts as unchecked, as the check had too few cases like it. On 30 measured transition metals' bond enthalpies (nearly all to F, Cl or methyl, and none of them to Zr or Hf), ωB97M-V is off by a mean of 18 kJ/mol (4.8%), and passes the marks that were set beforehand.", "check_of_the_search": "Of 139 random reactions that were searched again, with 2.5 times the effort and other random starts, 0 of 263 species and 2 of 32 saddles came out over 4 kJ/mol lower. The largest fall in a barrier was 41 kJ/mol (13%). The reaction enthalpies moved by a mean of 0.1 kJ/mol (0.04%). That leaves out 1 whose repeat hadn't ended.", "doubts": ["Some of these results are doubtful; see the notes after them."], "products_less_reactants": {"enthalpy_at_298_K_kJ_per_mol": {"ωB97M-V": 568.2, "PBE0-D3(BJ)": 545.5, "r²SCAN-D4": 529.7, "ωB97M(2)": 597.2, "CCSD(T)": 566.9}, "agreement": "The 5 values agree on its sign. They span 67 kJ/mol, or 12% of ωB97M-V's.", "its_parts_kJ_per_mol": {"ωB97M-V electronic energy": 591.1, "spin–orbit shift": -6.3, "PBE0-D3(BJ) zero-point energy": -21.2, "heating to 298 K": 4.6}, "PBE0-D3(BJ)_entropy_at_298_K_J_per_mol_K": 216, "ωB97M-V_Gibbs_energy_at_1_bar_kJ_per_mol": {"298 K": 504, "500 K": 459, "700 K": 414}, "D3(BJ)_dispersion's_part_of_PBE0's_value_kJ_per_mol": 16.7}, "the_broken_bond_in_PBE0-D3(BJ)": {"ligand": "Cp", "binds": "by 5 of its 5 possible donor atoms", "distances_Å": {"W–C": [2.35, 2.351, 2.356, 2.362, 2.364]}, "sum_of_those_bonds'_orders": 1.14, "ligand's_intrinsic_charge_e": -0.3, "ligand's_Bader_charge_e": -0.4, "electronic_energy_to_part_the_unrelaxed_fragments_kJ_per_mol": 607, "their_relaxation_afterwards_kJ_per_mol": {"the rest": -21, "the ligand": -17}}, "ceilings_on_the_rate": {"method": "A rough ceiling, as no path was searched: the equilibrium constant, times the rate at which the two products would rejoin if every collision of hard spheres 5 Å across did so, and at most kT/h. A barrier to rejoining, a change of spin or the need to line up makes the real rate lower, perhaps by powers of ten. It's the forward rate alone, in the high-pressure limit, so a small molecule at a reactor's pressure can be far slower, and a surface far faster. The rates aren't checked against measurements, and an error of 10 kJ/mol changes one 8-fold at 300 °C. The methods share their entropies, whose error can be tenfold too, and isn't in the spread.", "200 °C": {"log10_of_the_rate_per_s": {"PBE0-D3(BJ)": -39.1, "r²SCAN-D4": -37.3, "ωB97M(2)": -44.8, "CCSD(T)": -41.4}, "spread_across_methods_in_powers_of_ten": 7.4, "in_ωB97M-V": {"set_by": "the products' parting", "ΔH_kJ_per_mol": 568, "log10_of_the_prefactor_of_exp(−ΔH/RT)_per_s": 21.1}}, "300 °C": {"log10_of_the_rate_per_s": {"PBE0-D3(BJ)": -28.6, "r²SCAN-D4": -27.1, "ωB97M(2)": -33.3, "CCSD(T)": -30.5}, "spread_across_methods_in_powers_of_ten": 6.1, "in_ωB97M-V": {"set_by": "the products' parting", "ΔH_kJ_per_mol": 568, "log10_of_the_prefactor_of_exp(−ΔH/RT)_per_s": 21.1}}, "400 °C": {"log10_of_the_rate_per_s": {"PBE0-D3(BJ)": -21.2, "r²SCAN-D4": -20.0, "ωB97M(2)": -25.2, "CCSD(T)": -22.9}, "spread_across_methods_in_powers_of_ten": 5.2, "in_ωB97M-V": {"set_by": "the products' parting", "ΔH_kJ_per_mol": 567, "log10_of_the_prefactor_of_exp(−ΔH/RT)_per_s": 21.0}}}, "species": [{"species": "WCp(CO)2(NO)", "name": "dicarbonyl(cyclopentadienyl)(nitrosyl)tungsten", "formula": "C7H5NO3W", "spin": "singlet", "spins_tried": ["singlet", "triplet", "quintet"], "starts_relaxed": {"by the learned potential": 38, "by DFT, until clearly higher": 6}, "in_PBE0-D3(BJ)": {"bonds_to_the_centre": [{"ligand": "Cp", "count": 1, "binds": "by 5 of its 5 possible donor atoms", "distances_Å": {"W–C": [2.35, 2.351, 2.356, 2.362, 2.364]}, "sum_of_those_bonds'_orders": 1.14, "ligand's_intrinsic_charge_e": -0.3}, {"ligand": "CO", "count": 2, "distances_Å": {"W–C": 1.973}, "bond_order": 1.06, "relaxed_force_constant_N_per_m": 327, "ligand's_intrinsic_charge_e": -0.08}, {"ligand": "NO", "count": 1, "distances_Å": {"W–N": 1.808}, "bond_order": 1.54, "relaxed_force_constant_N_per_m": 588, "ligand's_intrinsic_charge_e": -0.17}], "angles_degrees": {"C–W–C": [88], "C–W–Cp": [122], "C–W–N": [91], "Cp–W–N": [130]}, "centre's_charge_e": {"intrinsic": 0.64, "Bader": 1.64}, "dipole_moment_D": 4.54, "highest_filled_level_eV": -6.31, "orbital_gap_eV": 4.51, "zero_point_energy_kJ_per_mol": 289.1, "entropy_at_298_K_J_per_mol_K": 445, "strongest_harmonic_infrared_bands_[cm⁻¹,km/mol]": [[481, 43], [832, 41], [1822, 1334], [2040, 1250], [2109, 774]], "atoms_Å": "W 0.000 0.000 0.000; C -0.427 2.088 1.022; C 0.522 1.402 1.828; C -0.097 0.236 2.336; C -1.435 0.199 1.857; C -1.630 1.343 1.035; H -0.260 3.012 0.492; H 1.538 1.714 2.015; H 0.361 -0.487 2.992; H -2.175 -0.550 2.091; H -2.543 1.609 0.526; C -1.244 -0.549 -1.429; O -1.994 -0.836 -2.248; C 0.583 -1.880 0.134; O 0.932 -2.965 0.255; N 1.298 0.363 -1.205; O 2.149 0.656 -1.947"}}, {"species": "W(CO)2(NO)", "name": "dicarbonyl(nitrosyl)tungsten", "formula": "C2NO3W", "spin": "doublet", "⟨S²⟩_in_ωB97M-V": 0.782, "spins_tried": ["doublet", "quartet"], "starts_relaxed": {"by the learned potential": 34, "by DFT, until clearly higher": 12}, "in_PBE0-D3(BJ)": {"bonds_to_the_centre": [{"ligand": "CO", "count": 2, "distances_Å": {"W–C": 1.922}, "bond_order": 1.31, "relaxed_force_constant_N_per_m": 366, "ligand's_intrinsic_charge_e": -0.08}, {"ligand": "NO", "count": 1, "distances_Å": {"W–N": 1.783}, "bond_order": 1.67, "relaxed_force_constant_N_per_m": 574, "ligand's_intrinsic_charge_e": -0.21}], "angles_degrees": {"C–W–C": [83], "C–W–N": [94, 101]}, "centre's_charge_e": {"intrinsic": 0.45, "Bader": 1.34}, "centre's_intrinsic_spin_population": 0.34, "dipole_moment_D": 5.14, "highest_filled_level_eV": -5.5, "orbital_gap_eV": 2.4, "zero_point_energy_kJ_per_mol": 62.6, "entropy_at_298_K_J_per_mol_K": 376, "strongest_harmonic_infrared_bands_[cm⁻¹,km/mol]": [[499, 49], [601, 28], [1781, 1326], [1989, 1375], [2067, 980]], "atoms_Å": "W 0.000 0.000 0.000; C 1.646 -0.808 -0.577; O 2.638 -1.301 -0.889; C 1.125 1.547 0.254; O 1.827 2.426 0.513; N 0.068 -0.738 1.622; O 0.298 -1.133 2.702"}}, {"species": "Cp", "name": "cyclopentadienyl radical", "formula": "C5H5", "smiles": "[CH]1C=CC=C1", "spin": "doublet", "⟨S²⟩_in_ωB97M-V": 0.767}], "notes_on_the_results": {"doubts": ["CCSD(T) is unsure for W(CO)2(NO), whose T1 diagnostic is 0.041."]}, "run_times": ["search over shapes, conformers and spins, with the learned potential OrbMol-v2, 3 runs (7 to 17 atoms): 20 to 116 s each on 4 vCPUs (AMD EPYC).", "PBE0-D3(BJ) relaxations and vibrations, in the DFT code (17 atoms): 2,294 s on 8 vCPUs (AMD EPYC).", "single points in four functionals, with PBE0's charges and bond orders, in the DFT code (17 atoms): 421 s on 8 vCPUs (AMD EPYC).", "PBE0-D3(BJ) relaxations and vibrations, in the DFT code, 2 runs (7 to 10 atoms): 28 to 6,796 s each on 4 vCPUs (AMD EPYC).", "single points in four functionals, with PBE0's charges and bond orders, in the DFT code, 2 runs (7 to 10 atoms): 54 to 248 s each on 4 vCPUs (AMD EPYC).", "PBE0 single points without and with spin–orbit coupling, in the DFT code (17 atoms): 34 s on 8 vCPUs (AMD EPYC).", "CCSD(T) in a triple-zeta basis, and MP2 in a quadruple-zeta one, in the DFT code (17 atoms): 33 s on one H200.", "PBE0 single points without and with spin–orbit coupling, in the DFT code, 2 runs (7 to 10 atoms): 14 to 52 s each on 4 vCPUs (AMD EPYC).", "CCSD(T) in a triple-zeta basis, and MP2 in a quadruple-zeta one, in the DFT code (7 atoms): 2,014 s on 16 vCPUs (Intel Xeon).", "CCSD(T) in a triple-zeta basis, and MP2 in a quadruple-zeta one, in the DFT code (10 atoms): 66 s on 8 vCPUs (AMD EPYC).", "PBE0-D3(BJ) single points of the two unrelaxed fragments, in the DFT code (7 atoms): 20 s on 8 vCPUs (AMD EPYC)."]}